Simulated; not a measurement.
{"formula": "Tm6UO12", "space_group": "R-3", "property": "point defect", "of": {"defect": "O vacancy", "site": ["O", "18f", 0.029, 0.2187, 0.3964]}, "method": {"name": "HSE06 supercell at one k-point, with the atoms held where r²SCAN left them after a search in PBEsol, and corrected for its size", "program": "VASP 6.6.1, with our DFT code for the band gap and the permittivities, and pydefect 0.10.1 for the correction", "known_error": "Seven anion vacancies' levels were 0.5 eV from measured ones on average."}, "notes": ["The remaining notes are on the crystal's structure and ground state.", "Tm is calculated as trivalent, with its 4f electrons held in the core, so their moment and levels are left out. Its PAW file is pslibrary's, regenerated with an added f projector that was set by agreement with VASP.", "Tm's empty 4f level may really lie below the conduction band, and narrow the gap.", "Where empty 5f levels set the gap, that in r²SCAN can be far narrower than a hybrid functional's, and we haven't tested it against measurement.", "With spin–orbit coupling a gap in r²SCAN is usually too narrow, so it needn't be nearer the real one than the gap without.", "The ground state's values with spin–orbit coupling are our DFT code's without it, plus the changes that VASP finds in r²SCAN, since our DFT code can't add it with our PAW files that hold 4f electrons in the core."], "caution": "Some of these results are doubtful; see the notes after them.", "values": {"stable_charges": null, "transition_levels": null}, "structure": {"cell": {"a": 9.787, "c": 9.18}, "sites": [["Tm", "18f", 0.0356, 0.2499, 0.6403], ["U", "3a", 0, 0, 0], ["O", "18f", 0.029, 0.2187, 0.3964], ["O", "18f", 0.0331, 0.1976, 0.8851]], "relaxed_in": "r²SCAN", "starting_structure": "a calculated one from the Open Quantum Materials Database"}, "ground_state": {"method": "r²SCAN", "program": "our DFT code", "energy_above_hull_meV_per_atom": 0, "magnetic_order_without_4f_moments": "none"}, "notes_on_the_results": {"notes": ["Charges from +2 to 0 were calculated, in a supercell of 76 atoms whose images lie 9.8 Å apart. There, at one mean-value k-point, away from Γ, VASP relaxed six defect structures with PBEsol, and then, with r²SCAN, the best at each charge that the defect held. A relaxation stops, often at its first step in the second functional, once it is predicted to gain under 4 meV more in the first or 8 meV in the second, and that gain is counted. One that runs out of steps may have up to 50 meV left. The size correction (after Kumagai and Oba) uses a static permittivity of 13.9 to 15.1 by axis. Of two sites it is on the one that is lowest at a charge of +2, by 0.81 eV in PBEsol. Its other charges were started only there, and on another site its levels may differ.", "VASP then ran HSE06 on three of the defect's structures and on the perfect cell, with the atoms held. Those are the states that were stable in r²SCAN or might become so, and the hybrid hasn't tested any other charge. The valence-band top is the perfect cell's highest level, moved by r²SCAN's step from its k-point to the true top, and the gap of 3.7 eV is HSE06's by our DFT code. These values leave out spin–orbit coupling, which narrows the ground state's gap by 0.18 eV. The 4f electrons of Tm are held in the core, so any band edge, level or trapping that they would bring is left out.", "Its levels in HSE06 aren't settled, since not every run finished soundly.", "Counting from the valence-band top, the study from r²SCAN's energies, in the same gap, has (+2/+1) at 2.25 eV; (+1/0) not settled.", "These further numbers aren't settled. By HSE06's own states, at +2 and +1, (+2/+1) lies 1.61 eV below the conduction-band bottom.", "The remaining notes are on the crystal's structure and ground state.", "The ground state's band edges weren't searched for again with spin–orbit coupling, so its gap with that may be too wide."]}, "run_times": {"this_property": ["Our DFT code, r²SCAN single point (19 atoms, 54 k-points): 11 s on 4 vCPUs (AMD EPYC).", "Our DFT code, HSE06 single point with band energies (19 atoms, 54 k-points, bands at 1 k-point): 93 s on 16 vCPUs (AMD EPYC).", "Our DFT code, r²SCAN single point with band energies (19 atoms, 100 k-points, bands at 4 k-points): 16 s on 4 vCPUs (AMD EPYC).", "Our DFT code, r²SCAN DFPT Γ-point phonons, permittivity and Born charges with their ground state (19 atoms, 81 k-points, 200-point k-mesh for the field's response in a reduced basis): 10 min on 16 vCPUs (AMD EPYC).", "pydefect, finite-size charge corrections, 8 runs: 2 to 3 s each on 4 vCPUs, summing to 20 s.", "Its runs, timed or not, include those on the perfect crystal, and the semilocal search for the defect's structures."]}}